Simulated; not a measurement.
{"formula": "BP", "space_group": "F-43m", "property": "the optical frequencies, with the atoms that move in each", "method": {"name": "lattice dynamics at Γ, starting from the crystal as relaxed in MS2", "program": "VASP 6.6.1", "run_in": "MS2", "as_run": ["VASP calculated the vibrations at Γ from displacements in MS2, for the relaxed crystal."], "in_general": "The harmonic frequencies at the zone centre of the primitive cell are calculated in the ground state's own method and magnetic order, for a metal or an insulator. They leave out the longitudinal shift, anharmonicity and the rest of the zone, so they can't show that a crystal is stable. Against 15 or more crystals' measurements, r²SCAN's and HSE06's highest frequency was typically 2 or 3% off, more if soft. Our DFT code gives the force constants, or VASP the forces on displaced atoms, from which our own scripts take them. The scripts impose the crystal's symmetry and the acoustic sum rule, and find the modes."}, "notes": ["VASP calculated the vibrations at Γ from displacements in MS2, for the relaxed crystal."], "structure": {"cell": {"a": 4.523}, "sites": [["B", "4a", 0, 0, 0], ["P", "4c", 0.25, 0.25, 0.25]], "relaxed_in": "MS2", "starting_structure": "a measured one from the Crystallography Open Database"}, "values": {"lowest_optical_vibration_at_Γ_in_cm⁻¹": 847, "highest_vibration_at_Γ_without_the_longitudinal_shift_in_cm⁻¹": 847}, "notes_on_the_results": {"notes": ["Optical vibrations at Γ in cm⁻¹: 847 (×3). Its kinetic energy is 74% B and 26% P. In a polar crystal these are the transverse frequencies.", "Each element's frequency in cm⁻¹, if one of its atoms moved in every primitive cell, all in step, with the other atoms held, as a root mean square over sites and directions: B 729 and P 431. That leaves out the forces between an atom and its own copies, the nearest 3.2 Å away, so an atom that moved alone could be far faster. The root mean square of all the frequencies at Γ, with the three acoustic ones as zero, is 599 cm⁻¹."]}, "run_times": {"this_calculation": ["VASP, MS2 forces in one displaced cell for Γ phonons, 2 runs (2 atoms, 7×7×7 k-mesh): 9 to 13 s each on 16 vCPUs (AMD EPYC)."]}}